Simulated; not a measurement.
{"formula": "ErCdGa", "space_group": "P-62m", "property": "optical response and colour of a metal", "method": {"name": "r²SCAN", "program": "our DFT code", "known_error": "In our tests on 21 metals, its reflectance near 633 nm missed the measured one by 4 percentage points in the median, but by 19 to 28 in copper, TiN and AuAl₂, and in an earlier test by 38 in VN."}, "notes": ["The spectrum is that of independent particles, without local fields or spin–orbit coupling. The free electrons' damping isn't calculated, but taken as 0.1 eV. The transitions between bands are smeared by 0.1 eV, and their lifetimes, which would smooth peaks and dips, are left out.", "A reflectance is a flat surface's at normal incidence, and the colour is that of its mirror reflection in daylight. They and ε are means over polarisations. The film is free-standing and has that mean ε, and the sunlight is AM1.5G. The sphere is far smaller than the wavelength, and a value for a range is a mean over photon energy. The dip is the lowest clear local minimum from 390 to 750 nm, and its place is only rough.", "The 4f electrons of Er are held in the core, so every transition from or to them is missing.", "The lowest plasmon is taken as the first energy at which ε₁ rises through zero with an ε₂ under 2, or under 5 if that zero is sharp. The strongest peak of energy loss can lie far higher. Over 8 eV ε₁ often grazes zero, so the plasmon can be many eV wide, and another zero could have counted. Its energy hasn't been tested against measurement.", "The remaining notes are on the crystal's structure and ground state.", "Er is calculated as trivalent, with its 4f electrons held in the core, so their moment and levels are left out. Its PAW file is pslibrary's, regenerated with an added f projector that was set by agreement with VASP."], "structure": {"cell": {"a": 7.146, "c": 4.347}, "sites": [["Er", "3f", 0.4252, 0, 0], ["Cd", "3g", 0.7508, 0, 0.5], ["Ga", "1a", 0, 0, 0], ["Ga", "2d", "1/3", "2/3", 0.5]], "relaxed_in": "r²SCAN", "starting_structure": "a calculated one from the Materials Project"}, "values": {"unscreened_plasma_energy_of_free_electrons_eV": 1.8, "least_unscreened_plasma_energy_over_polarisations_eV": 1.31, "polarisation_of_plasmon_and_onset": "along c", "lowest_plasmon_eV": 12.41, "interband_onset_eV": null, "reflectance_percent": {"450 nm": 58, "550 nm": 54, "633 nm": 55, "650 nm": 55}, "permittivity_at_633_nm": {"ε1": 4.6, "ε2": 26}, "dip_in_reflectance": {"wavelength_nm": 560, "reflectance_percent": 54}, "interband_ε2": {"0.5 eV": 22, "0.75 eV": 31, "1 eV": 41, "1.25 eV": 33, "1.5 eV": 30, "2 eV": 26, "3 eV": 18, "5 eV": 6.6}, "colour_CIELAB": {"L*": 79, "a*": 1, "b*": -3, "C*": 3}, "sunlight_absorbed_by_an_opaque_piece_percent": 43, "daylight_through_a_10_nm_film_percent": 18, "width_of_hyperbolic_range_eV": 0.0, "absorption_of_a_small_sphere_in_water_um2_per_um3": {"400 to 700 nm": 11, "700 to 1350 nm": 3.7}, "mean_interband_ε2_from_800_to_2500_nm": 33}, "ground_state": {"method": "r²SCAN", "program": "our DFT code", "energy_above_hull_meV_per_atom": 0, "magnetic_order_without_4f_moments": "none"}, "notes_on_the_results": {"notes": ["The free electrons' plasma energy is 1.80 eV (1.3 across c and 2.5 along c). The plasmon is given for light polarised along c, where the crystal conducts best. That polarisation's ε₁ first rises through zero at 0.31 eV, but with an ε₂ of 43 that is too damped to count as a plasmon. The lowest zero that is sharp, or has little loss, is the plasmon at 12.41 eV.", "Up to 8 eV, the mean ε₂ of the transitions between bands has a local peak of 42 at 1.0 eV. For light polarised along c, the ε₂ of the transitions between bands is already over 1 at 0.3 eV, the lowest energy that is looked at, so no onset is given. A clear window, in which it stays under 1 just above the plasmon, is looked for only where the plasmon lies under 5 eV.", "At 633 nm, depending on the polarisation, it reflects 58% across c and 51% along c, a contrast of 7 points.", "The absorption of a small sphere of it in water has no strong, clear peak between 0.5 and 5 eV, but rises to 81 μm² per μm³ by 5 eV. The sphere's plasmon needs ε₁ near −3.5 and a small ε₂.", "From 2.93 eV to 3.29 eV, ε₁ is negative for one polarisation and positive for another, and that is the widest of several such stretches. But to count as hyperbolic it has to be larger in size than ε₂ in both, and no such range is 0.05 eV wide. Within that stretch it comes nearest at 3.16 eV, where ε is −8.1 + 16i across c and 2.4 + 16i along c.", "The remaining notes are on the crystal's structure and ground state.", "An estimate puts this formula's other structure higher. It rests on a stored DFT result in VASP's r²SCAN, shifted by a fit to the scale of our DFT code's r²SCAN. Only the shift depends on a structure that a learned potential relaxed."]}, "run_times": {"this_property": ["Our DFT code, r²SCAN single point with independent-particle optics (9 atoms, 360 k-points, 70 empty bands): 24 min on 4 vCPUs (AMD EPYC)."]}}